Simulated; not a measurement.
{"formula": "Ag6SnTe4", "space_group": "Fmm2", "property": "optical response and colour of a metal", "method": {"name": "r²SCAN+rVV10", "program": "dft", "known_error": "In our tests on 21 metals, its reflectance near 633 nm missed the measured one by 4 percentage points in the median, but by 19 to 28 in copper, TiN and AuAl₂, and in an earlier test by 38 in VN."}, "notes": ["The spectrum is that of independent particles, without local fields or spin–orbit coupling. The free electrons' damping isn't calculated, but taken as 0.1 eV. The transitions between bands are smeared by 0.1 eV, and their lifetimes, which would smooth peaks and dips, are left out.", "A reflectance is a flat surface's at normal incidence, and the colour is that of its mirror reflection in daylight. They and ε are means over polarisations. The film is free-standing and has that mean ε, and the sunlight is AM1.5G. The sphere is far smaller than the wavelength, and a value for a range is a mean over photon energy.", "r²SCAN+rVV10 puts the filled d bands of Ag too high, so any transitions from them begin too low, in a true metal by some tenths of an eV.", "The remaining notes are on the crystal's structure and ground state.", "r²SCAN+rVV10 puts Cu's and Ag's filled d levels too high, so such a compound's gap is typically 0.6 to 1.1 eV too narrow, and can close."], "caution": "Some of these results are doubtful; see the notes after them.", "structure": {"cell": {"a": 9.645, "b": 10.771, "c": 10.615}, "sites": [["Ag", "8b", 0.25, 0.25, 0], ["Ag", "8c", 0, 0.1394, 0.1121], ["Ag", "8d", 0.1472, 0, 0.8942], ["Sn", "4a", 0, 0, 0.4594], ["Te", "8c", 0, 0.2346, 0.8492], ["Te", "8d", 0.2411, 0, 0.644]], "relaxed_in": "r²SCAN+rVV10", "starting_structure": "a calculated one from the Alexandria database"}, "values": {"unscreened_plasma_energy_of_free_electrons_eV": null, "polarisation_of_plasmon_and_onset": "none, as they are those of the mean ε", "lowest_plasmon_eV": null, "interband_onset_eV": null, "reflectance_percent": {"450 nm": 44, "550 nm": 46, "633 nm": 47, "650 nm": 47}, "permittivity_at_633_nm": {"ε1": 14, "ε2": 18}, "interband_ε2": {"0.5 eV": 1.5, "0.75 eV": 2.8, "1 eV": 4.2, "1.25 eV": 8.0, "1.5 eV": 11, "2 eV": 17, "3 eV": 17, "5 eV": 8.6}, "colour_CIELAB": {"L*": 73, "a*": 0, "b*": 1, "C*": 2}, "sunlight_absorbed_by_an_opaque_piece_percent": 56, "daylight_through_a_10_nm_film_percent": 25, "width_of_hyperbolic_range_eV": 0.0, "absorption_of_a_small_sphere_in_water_um2_per_um3": {"400 to 700 nm": 9.5, "700 to 1350 nm": 1.9}, "mean_interband_ε2_from_800_to_2500_nm": 5.6}, "ground_state": {"method": "r²SCAN+rVV10", "program": "dft", "energy_above_hull_meV_per_atom": 75, "magnetic_order": "none"}, "notes_on_the_results": {"notes": ["In this method it is a semimetal, whose few free carriers depend on how the Fermi level is smeared. Their plasma energy comes out about 0.1 eV, which is too rough to count as a value, and the plasmon gets none either.", "Up to 8 eV, the mean ε₂ of the transitions between bands has local peaks of 18 at 2.0 eV and 17 at 3.1 eV. It is already over 1 at 0.3 eV, the lowest energy that is looked at, so no onset is given.", "At 633 nm, by axis, ε is 14 + 12i along a, 12 + 25i along b and 16 + 16i along c. Depending on the polarisation, it reflects 41% along a, 53% along b and 46% along c, a contrast of 12 points.", "The absorption of a small sphere of it in water has no strong, clear peak between 0.5 and 5 eV, but rises to 57 μm² per μm³ by 5 eV. The sphere's plasmon needs ε₁ near −3.5 and a small ε₂.", "From 3.37 eV to 4.71 eV, ε₁ is negative for one polarisation and positive for another. But to count as hyperbolic it has to be larger in size than ε₂ in both, and no such range is 0.05 eV wide. Within that stretch it comes nearest at 3.88 eV, where ε is 1.7 + 12i along a, −0.17 + 12i along b and −3.3 + 10i along c."]}, "run_times": {"this_property": ["r²SCAN+rVV10 single point with independent-particle optics (11 atoms, 5×5×5 k-mesh, 173 bands, k·p interpolation between the k-points): 1.7 min on 4 vCPUs (AMD EPYC)."]}}